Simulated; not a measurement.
{"series": "Ions by the loss of H from MH3(thf), in the gas", "what_changes": "the central atom, M", "about": "These values are gathered from the members' own records, and the series may have further members that aren't given here. A pair of members is compared in the methods that have both. The methods disagree on it if two put it in opposite orders, each by more than any stated margin, and it's otherwise too close to tell if one is within that margin. Signs are counted likewise. A percentage is null where the mean size is within the margin. Agreement between methods doesn't show that they're right.", "quantities": [{"quantity": "the threshold at 0 K of dissociative attachment, with the electron on what is lost, in eV", "methods_and_checks": ["A threshold is the least energy that an electron has to bring for the parts at rest, with no barrier or resonance calculated, and a negative one means that the step gives out energy. Single points in PySCF, in a triple-zeta basis with diffuse functions (quadruple zeta for CCSD(T)), on ωB97X-D3(BJ) structures, with a shared spin–orbit shift and, unless the value is vertical, zero-point energy. A member may never have been made. Each ion has the lowest form that any start reached. Other isomers weren't searched for, and may lie lower. Thresholds of attachment aren't checked against measurements."], "members": [{"member": "e⁻ + BH3(thf) → BH2(thf) + H⁻", "ωB97M-V": 3.6, "PBE0-D3(BJ)": 3.55, "r²SCAN-D4": 3.42, "B2GP-PLYP-D3(BJ)": 3.74, "CCSD(T)": 3.61}, {"member": "e⁻ + AlH3(thf) → AlH2(thf) + H⁻", "ωB97M-V": 3.04, "PBE0-D3(BJ)": 2.9, "r²SCAN-D4": 2.84, "B2GP-PLYP-D3(BJ)": 3.13, "CCSD(T)": 3.0}, {"member": "e⁻ + GaH3(thf) → GaH2(thf) + H⁻", "ωB97M-V": 2.77, "PBE0-D3(BJ)": 2.81, "r²SCAN-D4": 2.76, "B2GP-PLYP-D3(BJ)": 2.98, "CCSD(T)": 2.85}], "agreement": {"margin": 0.05, "all methods": {"on_each_member's_sign": {"agree": 3, "disagree": 0}, "on_each_pair's_order": {"agree": 3, "disagree": 0}}, "PBE0-D3(BJ) against ωB97M-V": {"on_each_member's_sign": {"agree": 3, "disagree": 0}, "on_each_pair's_order": {"agree": 3, "disagree": 0}, "mean_difference": -0.05, "mean_absolute_difference_as_percent_of_the_mean_size": 2.4, "mean_absolute_difference_in_changes_between_members_as_percent_of_their_mean_size": 21.7}, "r²SCAN-D4 against ωB97M-V": {"on_each_member's_sign": {"agree": 3, "disagree": 0}, "on_each_pair's_order": {"agree": 3, "disagree": 0}, "mean_difference": -0.13, "mean_absolute_difference_as_percent_of_the_mean_size": 4.1, "mean_absolute_difference_in_changes_between_members_as_percent_of_their_mean_size": 22.9}, "B2GP-PLYP-D3(BJ) against ωB97M-V": {"on_each_member's_sign": {"agree": 3, "disagree": 0}, "on_each_pair's_order": {"agree": 3, "disagree": 0}, "mean_difference": 0.147, "mean_absolute_difference_as_percent_of_the_mean_size": 4.7, "mean_absolute_difference_in_changes_between_members_as_percent_of_their_mean_size": 14.5}, "CCSD(T) against ωB97M-V": {"on_each_member's_sign": {"agree": 3, "disagree": 0}, "on_each_pair's_order": {"agree": 3, "disagree": 0}, "mean_difference": 0.0167, "mean_absolute_difference_as_percent_of_the_mean_size": 1.4, "mean_absolute_difference_in_changes_between_members_as_percent_of_their_mean_size": 14.5}}}, {"quantity": "the threshold at 0 K of dissociative ionisation, in eV", "methods_and_checks": ["A threshold is the least energy that an electron has to bring for the parts at rest, with no barrier or resonance calculated, and a negative one means that the step gives out energy. Single points in PySCF, in a triple-zeta basis with diffuse functions (quadruple zeta for CCSD(T)), on ωB97X-D3(BJ) structures, with a shared spin–orbit shift and, unless the value is vertical, zero-point energy. A member may never have been made. Each ion has the lowest form that any start reached. Other isomers weren't searched for, and may lie lower. The check that follows covers only the members that are marked as within it. On 16 measured thresholds of dissociative ionisation (of halomethanes, three hydrides and three carbonyls), ωB97M-V is off by a mean of 0.25 eV (2.1%), which passes the limit of 3% that was set beforehand, as do its trends."], "members": [{"member": "e⁻ + BH3(thf) → BH2(thf)⁺ + H + 2 e⁻", "ωB97M-V": 8.94, "PBE0-D3(BJ)": 8.91, "r²SCAN-D4": 8.95, "B2GP-PLYP-D3(BJ)": 8.81, "CCSD(T)": 8.98}, {"member": "e⁻ + AlH3(thf) → AlH2(thf)⁺ + H + 2 e⁻", "ωB97M-V": 8.66, "PBE0-D3(BJ)": 8.61, "r²SCAN-D4": 8.68, "B2GP-PLYP-D3(BJ)": 8.55, "CCSD(T)": 8.71}, {"member": "e⁻ + GaH3(thf) → GaH2(thf)⁺ + H + 2 e⁻", "ωB97M-V": 8.72, "PBE0-D3(BJ)": 8.64, "r²SCAN-D4": 8.76, "B2GP-PLYP-D3(BJ)": 8.6, "CCSD(T)": 8.77}], "agreement": {"margin": 0.05, "all methods": {"on_each_member's_sign": {"agree": 3, "disagree": 0}, "on_each_pair's_order": {"agree": 2, "disagree": 0, "too_close_to_tell": 1}}, "PBE0-D3(BJ) against ωB97M-V": {"on_each_member's_sign": {"agree": 3, "disagree": 0}, "on_each_pair's_order": {"agree": 2, "disagree": 0, "too_close_to_tell": 1}, "mean_difference": -0.0533, "mean_absolute_difference_as_percent_of_the_mean_size": 0.6, "mean_absolute_difference_in_changes_between_members_as_percent_of_their_mean_size": 17.9}, "r²SCAN-D4 against ωB97M-V": {"on_each_member's_sign": {"agree": 3, "disagree": 0}, "on_each_pair's_order": {"agree": 3, "disagree": 0}, "mean_difference": 0.0233, "mean_absolute_difference_as_percent_of_the_mean_size": 0.3, "mean_absolute_difference_in_changes_between_members_as_percent_of_their_mean_size": 10.7}, "B2GP-PLYP-D3(BJ) against ωB97M-V": {"on_each_member's_sign": {"agree": 3, "disagree": 0}, "on_each_pair's_order": {"agree": 2, "disagree": 0, "too_close_to_tell": 1}, "mean_difference": -0.12, "mean_absolute_difference_as_percent_of_the_mean_size": 1.4, "mean_absolute_difference_in_changes_between_members_as_percent_of_their_mean_size": 7.1}, "CCSD(T) against ωB97M-V": {"on_each_member's_sign": {"agree": 3, "disagree": 0}, "on_each_pair's_order": {"agree": 3, "disagree": 0}, "mean_difference": 0.0467, "mean_absolute_difference_as_percent_of_the_mean_size": 0.5, "mean_absolute_difference_in_changes_between_members_as_percent_of_their_mean_size": 3.6}}}, {"quantity": "the threshold at 0 K of dissociative attachment, with the electron on what remains, in eV", "methods_and_checks": ["A threshold is the least energy that an electron has to bring for the parts at rest, with no barrier or resonance calculated, and a negative one means that the step gives out energy. Single points in PySCF, in a triple-zeta basis with diffuse functions (quadruple zeta for CCSD(T)), on ωB97X-D3(BJ) structures, with a shared spin–orbit shift and, unless the value is vertical, zero-point energy. A member may never have been made. Each ion has the lowest form that any start reached. Other isomers weren't searched for, and may lie lower. Thresholds of attachment aren't checked against measurements."], "members": [{"member": "e⁻ + BH3(thf) → BH2(thf)⁻ (as loosely held pieces) + H", "note": "BH2(thf)⁻ has 1 stretched or broken B–O bond (4.86 Å). Without the long bond, its pieces are BH2 (Hirshfeld charge -0.88) and C4H8O (Hirshfeld charge -0.12). So this value isn't comparable with an intact ion's. The methods disagree on the spin of BH2(thf)⁻: the singlet is lower in ωB97M-V, by up to 0.06 eV. The relaxed BH2(thf)⁻ is taken as the triplet in every method.", "ωB97M-V": 4.83, "PBE0-D3(BJ)": 4.53, "r²SCAN-D4": 4.41, "B2GP-PLYP-D3(BJ)": 4.81, "CCSD(T)": 4.78}, {"member": "e⁻ + AlH3(thf) → AlH2(thf)⁻ (as loosely held pieces) + H", "note": "AlH2(thf)⁻ has 1 stretched or broken Al–O bond (4.95 Å). Without the long bond, its pieces are AlH2 (Hirshfeld charge -0.88) and C4H8O (Hirshfeld charge -0.12). So this value isn't comparable with an intact ion's.", "ωB97M-V": 3.29, "PBE0-D3(BJ)": 3.14, "r²SCAN-D4": 3.29, "B2GP-PLYP-D3(BJ)": 3.39, "CCSD(T)": 3.29}, {"member": "e⁻ + GaH3(thf) → GaH2(thf)⁻ (as loosely held pieces) + H", "note": "GaH2(thf)⁻ has 1 stretched or broken Ga–O bond (4.78 Å). Without the long bond, its pieces are GaH2 (Hirshfeld charge -0.87) and C4H8O (Hirshfeld charge -0.13). So this value isn't comparable with an intact ion's.", "ωB97M-V": 2.61, "PBE0-D3(BJ)": 2.53, "r²SCAN-D4": 2.65, "B2GP-PLYP-D3(BJ)": 2.72, "CCSD(T)": 2.68}], "agreement": {"margin": 0.05, "all methods": {"on_each_member's_sign": {"agree": 3, "disagree": 0}, "on_each_pair's_order": {"agree": 3, "disagree": 0}}, "PBE0-D3(BJ) against ωB97M-V": {"on_each_member's_sign": {"agree": 3, "disagree": 0}, "on_each_pair's_order": {"agree": 3, "disagree": 0}, "mean_difference": -0.177, "mean_absolute_difference_as_percent_of_the_mean_size": 4.9, "mean_absolute_difference_in_changes_between_members_as_percent_of_their_mean_size": 9.9}, "r²SCAN-D4 against ωB97M-V": {"on_each_member's_sign": {"agree": 3, "disagree": 0}, "on_each_pair's_order": {"agree": 3, "disagree": 0}, "mean_difference": -0.127, "mean_absolute_difference_as_percent_of_the_mean_size": 4.3, "mean_absolute_difference_in_changes_between_members_as_percent_of_their_mean_size": 20.7}, "B2GP-PLYP-D3(BJ) against ωB97M-V": {"on_each_member's_sign": {"agree": 3, "disagree": 0}, "on_each_pair's_order": {"agree": 3, "disagree": 0}, "mean_difference": 0.0633, "mean_absolute_difference_as_percent_of_the_mean_size": 2.1, "mean_absolute_difference_in_changes_between_members_as_percent_of_their_mean_size": 5.9}, "CCSD(T) against ωB97M-V": {"on_each_member's_sign": {"agree": 3, "disagree": 0}, "on_each_pair's_order": {"agree": 3, "disagree": 0}, "mean_difference": 0.00667, "mean_absolute_difference_as_percent_of_the_mean_size": 1.1, "mean_absolute_difference_in_changes_between_members_as_percent_of_their_mean_size": 5.4}}}]}